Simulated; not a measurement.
{"material": "amorphous Sn₀.₆Si₀.₄O₁.₂₂N₀.₅₂ on GaN", "family": "amorphous insulators on GaN and silicon carbide", "design": {"channel": "GaN", "host": "Sn", "guest": "Si", "share": 0.4, "nitrogen": 0.3}, "what": "one cell of amorphous Sn₀.₆Si₀.₄O₁.₂₂N₀.₅₂", "formula": "Sn25N22O51Si17", "method": "Quenched from the melt with the learned potential PET-MAD, which also gave the vibrations, and relaxed with its cell in r²SCAN (our DFT code). The gap with vibrations is from one snapshot, so its difference from the gap at rest is noisy. A gap is at Γ. It passes over one filled level for every 20 anions, and up to as many empty ones that are spread over fewer than ten atoms. The optical permittivity is from r²SCAN in VASP.", "check_against_measurements": {"summary": "Barriers for holes were compared with 18 photoemission values from three groups, mostly of simple oxides on GaN. A change of insulator within one group's values was 0.63 eV off, against 1.03 eV for predicting no change, but among the metal oxides alone it was hardly better than predicting no change. Barriers for electrons failed the same check (1.6 eV off, no better than no change), and oxynitrides, the interface's own dipole and the other properties are unchecked.", "properties": {"barrier for holes": {"bar": "missed, with an error in a change of 0.63 eV, where 0.5 was allowed and predicting no change gives 1.03", "least_change_taken_as_resolved": "0.65 eV"}}, "failed": {"barrier for electrons": "an error in a change of 1.63 eV, against a bar of 0.50 and 1.60 for predicting no change"}}, "known_limit": "Against 12 measured cases on GaN and SiC, ten of this method's conduction edges were within about 0.8 eV, as often high as low. MgO's was about 3 eV too low, and that of an oxide of Al and Ti 1.5 eV too high. So a change in the barrier for electrons between insulators was no better than predicting none.", "caveats": ["By our own rule, a cell is partly crystallised if its cations' strongest Bragg peak is over half a perfect crystal's. Glassy ones have 0.15 to 0.4 of it, and some lie between.", "The hybrid's gaps of these glasses can miss those of real films by about 2 eV either way. Silica's is 9.9 eV against a measured 8.9 (Afanas'ev and Stesmans, 2000), and MgO's barriers on GaN are 2.3 eV for holes and 0.1 for electrons, against a measured 1.2 and 2.8 (Supardan and colleagues, 2019)."], "quench_ps": 13.8, "partly_crystallised": false, "density_g_cm3": 4.643, "optical_permittivity_zz": 3.87, "gap_ev": {"r2scan": 1.366, "hse06": 2.169, "dielectric_dependent_pbe0": 2.945, "dielectric_dependent_pbe0_with_vibrations": 2.876}, "cations": {"Si": {"anions_around": 4.059, "median_bond_angstrom": 1.655}, "Sn": {"anions_around": 5.0, "median_bond_angstrom": 2.098}}, "largest_force_left_ev_angstrom": 0.037, "structure_from_learned_potential": {"lattice_angstrom": [[11.827, 0.0, 0.0], [0.0, 11.827, 0.0], [0.0, 0.0, 11.827]], "sites_fractional": [["N", 0.676, 0.1126, 0.1621], ["Si", 0.5664, 0.2962, 0.9255], ["N", 0.3252, 0.4128, 0.2726], ["N", 0.7188, 0.6697, 0.1722], ["Sn", 0.7875, 0.4031, 0.9007], ["O", 0.0636, 0.7942, 0.1329], ["Sn", 0.7855, 0.7799, 0.4463], ["Sn", 0.2582, 0.8155, 0.7367], ["Sn", 0.6874, 0.9495, 0.8761], ["O", 0.2394, 0.1811, 0.3025], ["O", 0.6051, 0.4071, 0.8481], ["Sn", 0.4693, 0.8173, 0.9539], ["O", 0.1823, 0.1043, 0.6028], ["Sn", 0.9609, 0.4112, 0.6579], ["O", 0.6681, 0.1102, 0.4043], ["O", 0.2882, 0.5505, 0.4886], ["Si", 0.4978, 0.7131, 0.3865], ["Sn", 0.2944, 0.9106, 0.4642], ["N", 0.2873, 0.8825, 0.053], ["Sn", 0.0805, 0.0992, 0.2852], ["N", 0.0203, 0.0241, 0.9218], ["N", 0.1959, 0.632, 0.722], ["O", 0.8024, 0.4217, 0.7234], ["O", 0.0259, 0.112, 0.4475], ["O", 0.6473, 0.7831, 0.9095], ["Sn", 0.6266, 0.4111, 0.6661], ["O", 0.5503, 0.9983, 0.7416], ["N", 0.4523, 0.2857, 0.015], ["Sn", 0.9703, 0.8631, 0.8295], ["N", 0.9101, 0.7228, 0.3467], ["O", 0.5669, 0.7875, 0.6863], ["Sn", 0.1831, 0.3395, 0.2153], ["N", 0.1816, 0.1981, 0.8137], ["O", 0.9277, 0.3097, 0.897], ["O", 0.8249, 0.5023, 0.3793], ["O", 0.0337, 0.4831, 0.7867], ["O", 0.9808, 0.7013, 0.7801], ["Si", 0.2574, 0.9556, 0.1791], ["Sn", 0.9, 0.966, 0.0642], ["N", 0.1518, 0.6, 0.9396], ["O", 0.9828, 0.0295, 0.6587], ["Sn", 0.1847, 0.7368, 0.0353], ["Sn", 0.0042, 0.1833, 0.8287], ["N", 0.1883, 0.8247, 0.5776], ["Si", 0.0774, 0.6098, 0.811], ["Si", 0.2521, 0.1131, 0.7204], ["Sn", 0.1963, 0.0115, 0.9536], ["O", 0.7487, 0.8695, 0.1107], ["O", 0.3747, 0.0574, 0.4306], ["O", 0.02, 0.5251, 0.5404], ["N", 0.042, 0.2541, 0.2236], ["Si", 0.6816, 0.8099, 0.2264], ["O", 0.5677, 0.1611, 0.5988], ["O", 0.612, 0.4067, 0.2468], ["Sn", 0.764, 0.7073, 0.012], ["Si", 0.5093, 0.1334, 0.7188], ["O", 0.3916, 0.907, 0.6169], ["O", 0.5556, 0.1984, 0.826], ["O", 0.8739, 0.1939, 0.0997], ["O", 0.5581, 0.8738, 0.2143], ["Si", 0.3666, 0.1293, 0.3155], ["Si", 0.6537, 0.078, 0.5313], ["O", 0.8093, 0.5562, 0.9571], ["Si", 0.424, 0.6243, 0.149], ["Sn", 0.5429, 0.0157, 0.1323], ["N", 0.1882, 0.9332, 0.3113], ["N", 0.254, 0.1781, 0.911], ["N", 0.9447, 0.9903, 0.2362], ["O", 0.4887, 0.72, 0.0819], ["O", 0.2293, 0.351, 0.0543], ["O", 0.5874, 0.5722, 0.7027], ["Sn", 0.3022, 0.5652, 0.8506], ["O", 0.1685, 0.0492, 0.127], ["Sn", 0.1699, 0.6502, 0.5485], ["Si", 0.3158, 0.3056, 0.9612], ["N", 0.7879, 0.0587, 0.9587], ["O", 0.1397, 0.8379, 0.8734], ["O", 0.6045, 0.9464, 0.5355], ["O", 0.8987, 0.8132, 0.9745], ["O", 0.8628, 0.4083, 0.167], ["Sn", 0.0451, 0.8191, 0.2989], ["N", 0.3665, 0.7317, 0.8498], ["Si", 0.749, 0.1661, 0.0486], ["Si", 0.9036, 0.2823, 0.2049], ["O", 0.4036, 0.8095, 0.3883], ["Si", 0.0463, 0.1293, 0.5789], ["N", 0.6928, 0.2844, 0.9926], ["Si", 0.8536, 0.977, 0.6364], ["O", 0.3774, 0.0256, 0.2092], ["O", 0.8691, 0.8982, 0.5276], ["N", 0.8171, 0.9108, 0.7576], ["O", 0.4532, 0.5089, 0.0873], ["Sn", 0.7838, 0.0693, 0.2935], ["O", 0.1012, 0.4822, 0.28], ["O", 0.7292, 0.6869, 0.5704], ["Sn", 0.9809, 0.5651, 0.3728], ["O", 0.7686, 0.0809, 0.6071], ["O", 0.2855, 0.6514, 0.157], ["O", 0.6313, 0.7371, 0.3542], ["N", 0.1323, 0.6799, 0.3757], ["Sn", 0.7402, 0.5068, 0.2345], ["O", 0.4635, 0.2105, 0.2703], ["N", 0.9964, 0.2433, 0.6552], ["Si", 0.5248, 0.9051, 0.6381], ["O", 0.749, 0.896, 0.3223], ["O", 0.3782, 0.1561, 0.6976], ["Si", 0.6011, 0.6727, 0.6162], ["O", 0.4532, 0.6235, 0.2879], ["O", 0.5117, 0.6592, 0.5114], ["N", 0.5268, 0.9778, 0.964], ["Sn", 0.4662, 0.3626, 0.1816], ["O", 0.8414, 0.2269, 0.3135], ["O", 0.328, 0.4002, 0.8567], ["Sn", 0.2567, 0.5623, 0.3232], ["O", 0.2614, 0.989, 0.7858]]}, "structure_after_r2scan": {"lattice_angstrom": [[11.757, 0.237, 0.163], [0.237, 11.692, 0.221], [0.163, 0.221, 11.9]], "sites_fractional": [["N", 0.6831, 0.1147, 0.1553], ["Si", 0.5648, 0.2949, 0.9201], ["N", 0.3289, 0.4015, 0.2739], ["N", 0.7202, 0.6695, 0.1771], ["Sn", 0.7753, 0.4131, 0.8968], ["O", 0.0591, 0.8032, 0.1357], ["Sn", 0.7771, 0.7796, 0.4492], ["Sn", 0.2658, 0.8157, 0.7367], ["Sn", 0.6877, 0.9571, 0.8825], ["O", 0.2367, 0.1795, 0.2985], ["O", 0.5968, 0.4118, 0.8447], ["Sn", 0.4648, 0.8283, 0.9648], ["O", 0.1822, 0.1019, 0.6092], ["Sn", 0.9626, 0.4076, 0.6801], ["O", 0.667, 0.12, 0.4027], ["O", 0.2946, 0.5403, 0.4916], ["Si", 0.4902, 0.7138, 0.3817], ["Sn", 0.2887, 0.9091, 0.464], ["N", 0.2845, 0.8782, 0.0548], ["Sn", 0.074, 0.0996, 0.2856], ["N", 0.0242, 0.0189, 0.9247], ["N", 0.2153, 0.6316, 0.7262], ["O", 0.797, 0.4429, 0.7228], ["O", 0.0303, 0.1175, 0.4508], ["O", 0.6479, 0.7913, 0.9195], ["Sn", 0.6285, 0.4122, 0.6626], ["O", 0.5439, 0.9998, 0.7414], ["N", 0.4545, 0.2784, 0.0166], ["Sn", 0.9743, 0.8637, 0.8271], ["N", 0.9058, 0.7186, 0.3528], ["O", 0.5714, 0.7872, 0.6867], ["Sn", 0.1848, 0.3391, 0.215], ["N", 0.1777, 0.2013, 0.8187], ["O", 0.9229, 0.3252, 0.8691], ["O", 0.8294, 0.4901, 0.3805], ["O", 0.0534, 0.4832, 0.7872], ["O", 0.9951, 0.7037, 0.7737], ["Si", 0.2495, 0.9502, 0.1802], ["Sn", 0.9103, 0.9531, 0.0685], ["N", 0.1611, 0.5983, 0.9429], ["O", 0.9844, 0.0147, 0.6515], ["Sn", 0.1811, 0.7358, 0.0351], ["Sn", 0.9999, 0.1794, 0.8374], ["N", 0.1907, 0.8222, 0.5809], ["Si", 0.0925, 0.609, 0.8125], ["Si", 0.2507, 0.1171, 0.7239], ["Sn", 0.1999, 0.014, 0.9546], ["O", 0.7593, 0.8676, 0.1144], ["O", 0.3727, 0.0524, 0.4273], ["O", 0.0214, 0.5183, 0.5529], ["N", 0.0436, 0.2566, 0.2136], ["Si", 0.68, 0.8135, 0.2271], ["O", 0.5663, 0.1678, 0.5974], ["O", 0.6138, 0.4012, 0.2424], ["Sn", 0.7668, 0.7098, 0.0171], ["Si", 0.5057, 0.1383, 0.7174], ["O", 0.3927, 0.9051, 0.6144], ["O", 0.5548, 0.2008, 0.8208], ["O", 0.8822, 0.202, 0.0842], ["O", 0.5604, 0.8871, 0.2068], ["Si", 0.3619, 0.1186, 0.3078], ["Si", 0.6548, 0.084, 0.5298], ["O", 0.8031, 0.5641, 0.9461], ["Si", 0.4223, 0.6252, 0.1534], ["Sn", 0.5373, 0.0389, 0.1323], ["N", 0.1798, 0.9315, 0.3136], ["N", 0.2557, 0.1795, 0.9143], ["N", 0.9428, 0.9894, 0.2405], ["O", 0.4888, 0.7251, 0.0926], ["O", 0.2331, 0.3581, 0.055], ["O", 0.5601, 0.5677, 0.6964], ["Sn", 0.3215, 0.5678, 0.858], ["O", 0.161, 0.0477, 0.126], ["Sn", 0.1774, 0.6458, 0.5554], ["Si", 0.3169, 0.3035, 0.9619], ["N", 0.7987, 0.0563, 0.9573], ["O", 0.1433, 0.8358, 0.8715], ["O", 0.6073, 0.952, 0.5373], ["O", 0.9072, 0.8043, 0.9737], ["O", 0.8598, 0.4133, 0.1544], ["Sn", 0.0393, 0.818, 0.3054], ["N", 0.3769, 0.737, 0.8554], ["Si", 0.7582, 0.1662, 0.0423], ["Si", 0.9051, 0.2847, 0.1913], ["O", 0.3907, 0.8099, 0.3714], ["Si", 0.0455, 0.1255, 0.5828], ["N", 0.6931, 0.2828, 0.9822], ["Si", 0.8526, 0.9723, 0.6349], ["O", 0.3669, 0.016, 0.208], ["O", 0.8632, 0.8893, 0.5305], ["N", 0.8167, 0.9127, 0.7617], ["O", 0.4528, 0.5125, 0.085], ["Sn", 0.7801, 0.0707, 0.2895], ["O", 0.1031, 0.4756, 0.2939], ["O", 0.7177, 0.6711, 0.5629], ["Sn", 0.981, 0.5604, 0.3889], ["O", 0.771, 0.0829, 0.6008], ["O", 0.282, 0.6506, 0.1638], ["O", 0.6237, 0.7395, 0.3516], ["N", 0.1311, 0.6746, 0.3851], ["Sn", 0.7411, 0.504, 0.2407], ["O", 0.4661, 0.1858, 0.2474], ["N", 0.9909, 0.235, 0.6637], ["Si", 0.5251, 0.9084, 0.6399], ["O", 0.7425, 0.897, 0.3233], ["O", 0.3745, 0.1649, 0.6954], ["Si", 0.5885, 0.672, 0.6141], ["O", 0.4522, 0.6168, 0.2914], ["O", 0.4974, 0.6735, 0.5126], ["N", 0.5233, 0.9906, 0.9677], ["Sn", 0.4705, 0.3599, 0.1756], ["O", 0.8416, 0.2261, 0.2997], ["O", 0.3387, 0.3994, 0.8569], ["Sn", 0.2579, 0.5524, 0.3297], ["O", 0.2697, 0.9894, 0.7889]]}, "run_times": ["r²SCAN and HSE06 on the channel's crystal in our DFT code (4 atoms): 11 s on 16 vCPUs (Intel Xeon).", "melt, quench and vibrations of the glass with PET-MAD, 6 runs (115 atoms): 2,140 to 2,422 s each on 4 vCPUs (AMD EPYC).", "r²SCAN relaxation of the glass in our DFT code, 6 runs (115 atoms): 284 to 1,233 s each on 16 vCPUs (Intel Xeon).", "levels of the glass in our DFT code, once with HSE06 and twice with dielectric-dependent PBE0, 4 runs (115 atoms): 366 to 768 s each on 16 vCPUs (Intel Xeon).", "melt and quench of the insulator on the channel with PET-MAD, 10 runs (299 atoms): 1,093 to 2,052 s each on 16 vCPUs (AMD EPYC).", "r²SCAN relaxation of the stack in our DFT code, 10 runs (389 atoms): 706 to 1,817 s each on 16 vCPUs (Intel Xeon)."]}